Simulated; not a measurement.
{"formula": "LaYTi2O6", "space_group": "Pmc2_1", "property": "band gap", "method": {"name": "HSE06, without phonons or spin–orbit coupling", "program": "dft", "known_error": "In our tests on seven magnetic oxides of Ti or V, HSE06's gap was 0.9 to 2.2 eV wider than the measured one."}, "notes": ["Whether the gap is direct is judged in the zone of the magnetic cell, which is twice as large as the crystal's primitive cell and folds its bands.", "HSE06 can hold up moments and open a false gap in a compound that is really a metal, as many with one d electron or a mixed valence are.", "The remaining notes are on the crystal's structure and ground state.", "r²SCAN+U can choose the wrong magnetic order, or give one to a crystal that really has none.", "A U can give moments to a compound with one d electron that really has none, as it does the metal SrVO₃, and VO₂, whose ions really pair."], "values": {"band_gap_eV": 2.16, "gap_type": "indirect, but nearly direct", "least_direct_gap_eV": 2.19, "sizes_of_the_largest_moments_within_atomic_spheres_μB": {"Ti": 0.67}}, "structure": {"cell": {"a": 7.805, "b": 5.46, "c": 5.706}, "sites": [["La", "2a", 0, 0.2354, 0], ["Y", "2b", 0.5, 0.2672, 0.1335], ["Ti", "4c", 0.2578, 0.2468, 0.5612], ["O", "2a", 0, 0.3364, 0.5762], ["O", "2b", 0.5, 0.1271, 0.5197], ["O", "4c", 0.2109, 0.055, 0.2524], ["O", "4c", 0.3115, 0.4508, 0.8683]], "relaxed_in": "r²SCAN+U (U = 1.4 eV on Ti)", "starting_structure": "a calculated one from the Materials Project"}, "ground_state": {"method": "r²SCAN+U", "program": "dft", "energy_above_hull_meV_per_atom": 12, "band_gap_eV": 1.23, "magnetic_order": "antiferromagnetic"}, "run_times": {"this_property": ["HSE06 single point with band energies (40 atoms, 18 k-points, bands at 7 k-points, spin-polarised): 1.8 min on 32 vCPUs (AMD EPYC)."]}}